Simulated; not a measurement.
{"formula": "ScZr2Fe", "space_group": "Pnma", "property": "magnetic ordering temperature, exchange couplings and magnons", "method": {"name": "r²SCAN linear response, with a classical Monte Carlo", "program": "The DFT code and UppASD 6.0.2"}, "notes": ["The spins are turned slightly, with all the electrons free to relax, and the energy is mapped on E = −Σ J e·e over pairs of unit vectors, so a positive J favours parallel spins.", "The Curie–Weiss temperature is much rougher than an ordering temperature, and can have the wrong sign where couplings compete.", "A coupling's neighbours are the number of such pairs that an atom of its first site has, on average.", "The remaining notes are on the crystal's structure and ground state.", "r²SCAN puts the magnetic metals Cr, Fe and Co too low in energy beside many of their compounds, so one that has been made can seem unstable, most of all where that element is among its competing phases.", "r²SCAN can give a metal moments that are too large, or that the real one lacks, and can choose the wrong order."], "caution": "Some of these results are doubtful; see the notes after them.", "values": {"neel_temperature_K": 122, "mean_field_temperature_K": 167, "curie_weiss_temperature_K": -190, "model_keeps_the_order": true, "magnon_bandwidth_meV": 74, "fastest_magnon_speed_km_per_s": 38, "mean_spins_by_hirshfeld_partitioning_μB": {"Fe": 1.41}, "chief_couplings": [{"pair": "Fe–Fe", "distance_Å": 3.83, "neighbours": 2, "spins": "opposed", "J_meV": -0.8}, {"pair": "Fe–Fe", "distance_Å": 4.71, "neighbours": 2, "spins": "opposed", "J_meV": -10.7}, {"pair": "Fe–Fe", "distance_Å": 4.85, "neighbours": 2, "spins": "opposed", "J_meV": -8.7}, {"pair": "Fe–Fe", "distance_Å": 5.59, "neighbours": 4, "spins": "parallel", "J_meV": 0.44}, {"pair": "Fe–Fe", "distance_Å": 6.36, "neighbours": 2, "spins": "parallel", "J_meV": -3.4}, {"pair": "Fe–Fe", "distance_Å": 6.71, "neighbours": 2, "spins": "opposed", "J_meV": -1.2}, {"pair": "Fe–Fe", "distance_Å": 8.6, "neighbours": 2, "spins": "parallel", "J_meV": 1.0}, {"pair": "Fe–Fe", "distance_Å": 8.6, "neighbours": 2, "spins": "parallel", "J_meV": 0.2}]}, "structure": {"cell": {"a": 6.359, "b": 8.871, "c": 5.797}, "sites": [["Sc", "4c", 0.0329, 0.25, 0.1323], ["Zr", "8d", 0.1772, 0.0617, 0.6768], ["Fe", "4c", 0.391, 0.25, 0.9345]], "relaxed_in": "r²SCAN", "starting_structure": "a calculated one from the Alexandria database"}, "ground_state": {"method": "r²SCAN", "program": "dft", "energy_above_hull_meV_per_atom": 144, "magnetic_order": "antiferromagnetic"}, "notes_on_the_results": {"notes": ["In this calculation it is a metal. The moment on Zr (0.23 μB) counts as induced, and not as a spin. Induced moments are by Hirshfeld's partitioning. The spins of Fe are given the atoms' own moments, by Hirshfeld's partitioning, since the DFT code's figure for the moment that turns with each is much smaller, or of the other sign. The magnons depend on that choice, and are rough.", "All of one atom's couplings add up to: Fe +43.2 meV. In such a sum each counts as positive where it favours this order. The model fades them out between 12 and 24 Å, and each sum is of the faded ones, though the chief couplings are given whole. In the model, parallel spins lie 46 meV per spin above this order, with the structure held.", "In the model this order is stable against every small turn, so no spiral, canting or other order lies lower.", "Couplings that oppose this order cancel 31% of those that favour it. The Monte Carlo's figure is sensitive to errors in that share.", "The magnons are from linear spin-wave theory without anisotropy. The long waves' speed in the slowest direction couldn't be settled. The higher magnons would be broadened by the electrons' spin flips.", "The response is on a k-mesh of 400 points, with a smearing of 0.1 eV.", "A metal's distant couplings converge slowly. In our test on 142 metals of up to 16 atoms, by the force theorem, a k-mesh 1.5 times as fine, with the couplings faded out by 36 Å, changed the mean-field temperature by a median 1%. It changed those stiffnesses and magnon speeds that we would give as values by a median 3%, and one in ten by over 14%, and it reversed the order's stability against small turns in 9 of the metals."]}, "run_times": {"this_property": ["r²SCAN single point (16 atoms, 48 k-points, spin-polarised, light settings): 47 s on 4 vCPUs (Intel Xeon).", "r²SCAN single point with exchange couplings (16 atoms, 400 k-points, spin-polarised): 24 min on 60 vCPUs (Intel Xeon).", "UppASD, classical Heisenberg Monte Carlo temperature scan with the model's ground state and spin waves (4 spins and 1,396 couplings per cell, supercells of some thousands of spins): 5.6 min on 2 vCPUs (AMD EPYC).", "Together these used 25 vCPU-hours."]}}